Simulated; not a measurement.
{"formula": "V2CrGa", "space_group": "Ama2", "property": "orbital make-up of the electronic states", "method": {"name": "r²SCAN, with Löwdin's projections of the states", "program": "our DFT code", "known_error": "In our tests on 61 crystals, our DFT code and VASP agreed within 0.05 eV on a centre and 1 point on a share nine times in ten, but another choice of orbitals often changes a share by 10 to 60% of itself, and typically moves a centre by 0.1 eV, or by 0.3 for an early metal's d and 0.7 for a metal's p."}, "notes": ["Our DFT code projects the states on free atoms' orbitals, made orthogonal by Löwdin's method, and our own script averages over energy, so counts and shares are approximate.", "A shell's centre is the mean energy of the middle 80% of its filled states, over all its element's atoms, and its marks are the means around their 10% and 90% points. Its count includes its share of the bonds, so a formally empty shell has one too.", "Energies are from the Fermi level, and states are counted down to −17 eV. A shell may have gaps between its marks, so its centre is a mean and needn't be a level. Weight in a distant band can pull a mark far out, and the centre too.", "Densities of states are of both spins, and are converged to about 5%, except beside narrow peaks and in dips. Those at the Fermi level are averaged over about 0.1 eV, so beside a steep edge they take in its tail.", "The rest of the states lies in shells that aren't named, such as most elements' outer s, or in no orbital, as between the atoms. Most metals' empty p shells aren't projected on, so their neighbours' counts and shares take in part of that weight.", "The remaining notes are on the crystal's structure and ground state.", "r²SCAN puts the magnetic metals Cr, Fe and Co too low in energy beside many of their compounds, so one that has been made can seem unstable, most of all where that element is among its competing phases.", "r²SCAN can give a metal moments that are too large, or that the real one lacks, and can choose the wrong order.", "r²SCAN's large moments on V made several metals' volumes over 5% too large in our tests."], "caution": "The crystal's structure or ground state is in some doubt; see the notes after the results.", "structure": {"cell": {"a": 4.791, "b": 6.826, "c": 6.808}, "sites": [["V", "4a", 0, 0, 0], ["V", "4b", 0.25, 0.1267, 0.3771], ["Cr", "4b", 0.25, 0.3684, 0.1206], ["Ga", "4b", 0.25, 0.2477, 0.7482]], "relaxed_in": "r²SCAN", "starting_structure": "a calculated one from the Open Quantum Materials Database"}, "values": {"filled_shells": {"V 3d": {"electrons_per_atom": 3.9, "centre_eV": -1.65, "lower_mark_eV": -3.5, "upper_mark_eV": -0.4}, "Cr 3d": {"electrons_per_atom": 5.1, "centre_eV": -2.0, "lower_mark_eV": -3.6, "upper_mark_eV": -0.6}, "Ga 4s": {"electrons_per_atom": 1.2, "centre_eV": -7.36, "lower_mark_eV": -8.5, "upper_mark_eV": -4.1}, "Ga 4p": {"electrons_per_atom": 2.7, "centre_eV": -2.99, "lower_mark_eV": -4.9, "upper_mark_eV": -1.0}}, "states_at_the_fermi_level_per_eV_per_atom": 0.69, "mean_states_per_eV_per_atom_in_ranges_from_the_fermi_level": {"−1.5 to 0 eV": 0.95, "−0.3 to 0 eV": 0.68, "0 to 0.3 eV": 0.46, "0 to 1.5 eV": 0.73}, "shares_at_the_fermi_level_percent": {"V 3d": 58, "Cr 3d": 25, "Ga 4p": 8, "Ga 4s": 1, "the rest": 8}, "states_at_the_fermi_level_per_eV_per_atom_of_its_element": {"V 3d": 0.81, "Cr 3d": 0.69, "Ga 4s": 0.025, "Ga 4p": 0.23}}, "ground_state": {"method": "r²SCAN", "program": "our DFT code", "energy_above_hull_meV_per_atom": 43, "magnetic_order": "ferrimagnetic"}, "notes_on_the_results": {"notes": ["Within 1.5 eV of the Fermi level the density of states, per eV and atom and averaged over about 0.1 eV, is highest (1.37) at the lower end of that range. Within 1.5 eV of the Fermi level it is lowest (0.35) at +0.25 eV.", "The remaining notes are on the crystal's structure and ground state.", "In its magnetic order, a distortion shifts atoms by up to 0.04 Å, which is averaged out in the structure that is given."]}, "run_times": {"this_property": ["Our DFT code, r²SCAN single point with density of states (8 atoms, 8×8×8 k-mesh, 14×14×14 k-mesh for the density of states, spin-polarised): 2.5 min on 16 vCPUs (AMD EPYC)."]}}